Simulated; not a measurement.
{"series": "Oxygen vacancies in amorphous In–Ga–Zn oxide (In:Ga:Zn = 2:1:1)", "what_changes": "the site, named by the metals about the O that was taken out", "about": "These values are gathered from the members' own records, and the series may have further members that aren't given here. A pair of members is compared in the methods that have both. The methods disagree on it if two put it in opposite orders, each by more than any stated margin, and it's otherwise too close to tell if one is within that margin. Signs are counted likewise. A percentage is null where the mean size is within the margin. Agreement between methods doesn't show that they're right.", "quantities": [{"quantity": "the level (+2/0) from the conduction edge, in eV", "methods_and_checks": ["Plane-wave PAW DFT, in periodic amorphous cells of about 72 metal atoms that a learned potential quenched and r²SCAN relaxed. r²SCAN found the structures, and the hybrids are single points there. DD-PBE0 has 1/ε∞ of exact exchange, and HISS is a double range-separated hybrid. \"HSE06, relaxed\" is no single point, but has each structure converged again in HSE06. At each charge DFT relaxed starting structures about the site, and for a full shell that stayed there a learned potential proposed more. The lowest form at the site was taken, which needn't be the lowest in the cell. Where hops were searched, it then settled, step by step, into any lower minimum that it reaches with its electrons kept, either over less than 0.2 eV or, if that minimum is no hop away, by a way no higher than its lowest hop. Values are for the settled form unless they say otherwise. A vacancy lies at that O site of the perfect film which is left over when all O are matched to those by the least movement, so it can move while trapped electrons stay on some of the same metals. An ionised one often settles at another site, and its main level then includes that move. Annealing, which wasn't done, would let an ionised one find lower sites and the glass close up further about it, and so raise its levels. A formation energy has the Fermi level at the conduction edge, counts O from ½O₂ and H from ½H₂ at rest, and has Kumagai and Oba's correction for a charge's images. A level (q/q′) is the Fermi level at which those charges tie. Levels are counted from the same method's conduction edge in the perfect cell, with its atoms at rest, so a negative one is in the gap and a positive one in the band. A site that has no such form, as one that traps nothing, has no value. From each method's conduction edge, 29 levels lay on average 0.57 eV higher in r²SCAN than in the RPA with G₀W₀'s edge, and 0.40 higher in HSE06 (19 and 14% of G₀W₀'s gap). DD-PBE0's and HISS's differed from the RPA's by 2 and 5% of it (root mean squares), though their gaps are 17% wider. In a larger sample r²SCAN's offset from the RPA was about 60% greater in Ga₂O₃ than in In-rich films, and HSE06's 35% (from seven and eight levels), so both probably understate a fall in levels with Ga. Shallow forms may ionise in a larger cell, and are commonest in films with little Ga. We found no measured thermodynamic level or formation energy of this defect in an amorphous film, so those and their trends with composition are unchecked. In crystalline ZnO, each method makes the vacancy deep, with no stable +1 charge, as is observed. Its filled level's depth there was 32% (1.0 eV) less than its absorption peak's energy in HSE06, which misses our bar of 0.8 eV, and 9 to 11% less in DD-PBE0 and HISS. With no bar set, 53 neutral vacancies' filled levels in amorphous InGaZnO₄ were compared with the mean optical depths of states in two sorts of transistor, which were put down to vacancies only by comparison with DFT. On average HSE06's were 17 and 31% too shallow, DD-PBE0's 36 and 13% too deep, and HISS's within 15%. HSE06's gap of amorphous InGaZnO₄ is 21% under measured ones, and DD-PBE0's and HISS's are 8 to 9% over."], "members": [{"member": "cell 1, site 106 (In4)", "r²SCAN": -0.04, "HSE06": -0.36, "DD-PBE0": -0.74, "HISS": -0.81, "HSE06, relaxed": -0.39}, {"member": "cell 1, site 144 (In3Zn)", "r²SCAN": 0.53, "HSE06": 0.37, "DD-PBE0": 0.01, "HISS": 0.11, "HSE06, relaxed": 0.33}, {"member": "cell 1, site 74 (In2Zn2)", "r²SCAN": 0.23, "HSE06": 0.11, "DD-PBE0": -0.24, "HISS": -0.06, "HSE06, relaxed": 0.08}, {"member": "cell 1, site 85 (In3Ga)", "r²SCAN": 0.11, "HSE06": -0.02, "DD-PBE0": -0.38, "HISS": -0.3, "HSE06, relaxed": -0.05}, {"member": "cell 2, site 107 (In3Zn)", "r²SCAN": 0.06, "HSE06": -0.14, "DD-PBE0": -0.5, "HSE06, relaxed": -0.18}, {"member": "cell 2, site 152 (InGa2)", "r²SCAN": 0.44, "HSE06": 0.29, "DD-PBE0": -0.07, "HISS": 0.01, "HSE06, relaxed": 0.24}, {"member": "cell 2, site 155 (In2GaZn)", "note": "Its trapped form is shallow in r²SCAN.", "r²SCAN": 1.18, "HSE06": 1.01, "DD-PBE0": 0.66, "HISS": 0.77, "HSE06, relaxed": 0.95}, {"member": "cell 2, site 84 (In2GaZn)", "note": "Its defect led to a lower form of the cell.", "r²SCAN": 0.5, "HSE06": 0.36, "DD-PBE0": 0.0, "HISS": 0.12, "HSE06, relaxed": 0.32}, {"member": "cell 3, site 115 (In3Zn)", "r²SCAN": 0.29, "HSE06": 0.14, "DD-PBE0": -0.21, "HISS": -0.14, "HSE06, relaxed": 0.09}, {"member": "cell 3, site 140 (GaZn2)", "r²SCAN": 0.13, "HSE06": 0.01, "DD-PBE0": -0.36, "HISS": -0.31, "HSE06, relaxed": -0.06}, {"member": "cell 3, site 146 (InGaZn)", "HSE06": 0.3, "DD-PBE0": -0.07, "HISS": -0.08, "HSE06, relaxed": 0.24}, {"member": "cell 3, site 80 (In2Ga)", "r²SCAN": 0.93, "HSE06": 0.8, "DD-PBE0": 0.46, "HISS": 0.64, "HSE06, relaxed": 0.75}, {"member": "cell 4, site 132 (In2Zn2)", "note": "Its defect led to a lower form of the cell.", "r²SCAN": 0.58, "HSE06": 0.44, "DD-PBE0": 0.09, "HISS": 0.19, "HSE06, relaxed": 0.4}, {"member": "cell 4, site 151 (Ga2Zn)", "r²SCAN": 0.26, "HSE06": 0.16, "DD-PBE0": -0.2, "HISS": -0.07, "HSE06, relaxed": 0.12}, {"member": "cell 4, site 159 (In4)", "r²SCAN": 0.59, "HSE06": 0.36, "DD-PBE0": 0.01, "HISS": 0.07, "HSE06, relaxed": 0.3}, {"member": "cell 4, site 79 (In2Ga)", "r²SCAN": 0.3, "HSE06": 0.14, "DD-PBE0": -0.22, "HISS": -0.15, "HSE06, relaxed": 0.1}, {"member": "cell 5, site 146 (InGaZn)", "r²SCAN": 0.06, "HSE06": -0.15, "DD-PBE0": -0.52, "HSE06, relaxed": -0.17}, {"member": "cell 5, site 170 (InGaZn)", "r²SCAN": 0.53, "HSE06": 0.3, "DD-PBE0": -0.07, "HISS": -0.07, "HSE06, relaxed": 0.28}, {"member": "cell 5, site 77 (In2Zn2)", "r²SCAN": 0.97, "HSE06": 0.72, "DD-PBE0": 0.35, "HISS": 0.35, "HSE06, relaxed": 0.71}, {"member": "cell 5, site 92 (In3Ga)", "r²SCAN": 0.54, "HSE06": 0.34, "DD-PBE0": -0.03, "HISS": -0.02, "HSE06, relaxed": 0.31}, {"member": "cell 6, site 108 (InGaZn2)", "r²SCAN": 0.76, "HSE06": 0.52, "DD-PBE0": 0.16, "HISS": 0.17, "HSE06, relaxed": 0.47}, {"member": "cell 6, site 131 (In3)", "r²SCAN": 0.12, "HSE06": -0.07, "DD-PBE0": -0.43, "HISS": -0.38, "HSE06, relaxed": -0.11}, {"member": "cell 6, site 140 (InGaZn)", "r²SCAN": 0.19, "HSE06": 0.03, "DD-PBE0": -0.34, "HISS": -0.3, "HSE06, relaxed": -0.02}, {"member": "cell 6, site 99 (In2Ga)", "r²SCAN": -0.26, "HSE06": -0.5, "DD-PBE0": -0.87, "HISS": -0.89, "HSE06, relaxed": -0.54}, {"member": "cell 7, site 111 (In3Zn)", "r²SCAN": 1.1, "HSE06": 0.98, "DD-PBE0": 0.64, "HISS": 0.85, "HSE06, relaxed": 0.94}, {"member": "cell 7, site 149 (In3Zn)", "note": "Its trapped form is shallow in r²SCAN.", "r²SCAN": 0.69, "HSE06": 0.56, "DD-PBE0": 0.22, "HISS": 0.34, "HSE06, relaxed": 0.53}, {"member": "cell 7, site 160 (Ga2Zn)", "r²SCAN": 0.59, "HSE06": 0.39, "DD-PBE0": 0.03, "HISS": 0.08, "HSE06, relaxed": 0.37}, {"member": "cell 7, site 90 (InGa2)", "r²SCAN": 0.27, "HSE06": 0.02, "DD-PBE0": -0.35, "HISS": -0.37, "HSE06, relaxed": 0.0}, {"member": "cell 8, site 120 (InGa2)", "r²SCAN": 0.64, "HSE06": 0.46, "DD-PBE0": 0.1, "HISS": 0.15, "HSE06, relaxed": 0.44}, {"member": "cell 8, site 126 (InGa2)", "r²SCAN": 0.8, "HSE06": 0.61, "DD-PBE0": 0.25, "HISS": 0.27, "HSE06, relaxed": 0.59}, {"member": "cell 8, site 147 (InGa2Zn)", "r²SCAN": 0.95, "HSE06": 0.78, "DD-PBE0": 0.42, "HISS": 0.45, "HSE06, relaxed": 0.74}, {"member": "cell 8, site 152 (In3Zn)", "r²SCAN": 0.66, "HSE06": 0.5, "DD-PBE0": 0.15, "HISS": 0.26, "HSE06, relaxed": 0.47}]}, {"quantity": "the level (+2/0) from the conduction edge once each charge has made the most downhill of its lowest few hops, if any, in eV", "methods_and_checks": ["Plane-wave PAW DFT, in periodic amorphous cells of about 72 metal atoms that a learned potential quenched and r²SCAN relaxed. r²SCAN found the structures, and the hybrids are single points there. DD-PBE0 has 1/ε∞ of exact exchange, and HISS is a double range-separated hybrid. \"HSE06, relaxed\" is no single point, but has each structure converged again in HSE06. At each charge DFT relaxed starting structures about the site, and for a full shell that stayed there a learned potential proposed more. The lowest form at the site was taken, which needn't be the lowest in the cell. Where hops were searched, it then settled, step by step, into any lower minimum that it reaches with its electrons kept, either over less than 0.2 eV or, if that minimum is no hop away, by a way no higher than its lowest hop. Values are for the settled form unless they say otherwise. A vacancy lies at that O site of the perfect film which is left over when all O are matched to those by the least movement, so it can move while trapped electrons stay on some of the same metals. An ionised one often settles at another site, and its main level then includes that move. Annealing, which wasn't done, would let an ionised one find lower sites and the glass close up further about it, and so raise its levels. A formation energy has the Fermi level at the conduction edge, counts O from ½O₂ and H from ½H₂ at rest, and has Kumagai and Oba's correction for a charge's images. A level (q/q′) is the Fermi level at which those charges tie. Levels are counted from the same method's conduction edge in the perfect cell, with its atoms at rest, so a negative one is in the gap and a positive one in the band. A site that has no such form, as one that traps nothing, has no value. From each method's conduction edge, 29 levels lay on average 0.57 eV higher in r²SCAN than in the RPA with G₀W₀'s edge, and 0.40 higher in HSE06 (19 and 14% of G₀W₀'s gap). DD-PBE0's and HISS's differed from the RPA's by 2 and 5% of it (root mean squares), though their gaps are 17% wider. In a larger sample r²SCAN's offset from the RPA was about 60% greater in Ga₂O₃ than in In-rich films, and HSE06's 35% (from seven and eight levels), so both probably understate a fall in levels with Ga. Shallow forms may ionise in a larger cell, and are commonest in films with little Ga. We found no measured thermodynamic level or formation energy of this defect in an amorphous film, so those and their trends with composition are unchecked. In crystalline ZnO, each method makes the vacancy deep, with no stable +1 charge, as is observed. Its filled level's depth there was 32% (1.0 eV) less than its absorption peak's energy in HSE06, which misses our bar of 0.8 eV, and 9 to 11% less in DD-PBE0 and HISS. With no bar set, 53 neutral vacancies' filled levels in amorphous InGaZnO₄ were compared with the mean optical depths of states in two sorts of transistor, which were put down to vacancies only by comparison with DFT. On average HSE06's were 17 and 31% too shallow, DD-PBE0's 36 and 13% too deep, and HISS's within 15%. HSE06's gap of amorphous InGaZnO₄ is 21% under measured ones, and DD-PBE0's and HISS's are 8 to 9% over."], "members": [{"member": "cell 1, site 106 (In4)", "r²SCAN": 0.25, "HSE06": -0.01, "DD-PBE0": -0.38, "HISS": -0.35, "HSE06, relaxed": -0.04}, {"member": "cell 1, site 144 (In3Zn)", "r²SCAN": 0.64, "HSE06": 0.45, "DD-PBE0": 0.09, "HISS": 0.19, "HSE06, relaxed": 0.41}, {"member": "cell 1, site 74 (In2Zn2)", "r²SCAN": 0.6, "HSE06": 0.45, "DD-PBE0": 0.08, "HISS": 0.15, "HSE06, relaxed": 0.41}, {"member": "cell 1, site 85 (In3Ga)", "r²SCAN": 0.11, "HSE06": -0.02, "DD-PBE0": -0.38, "HISS": -0.3, "HSE06, relaxed": -0.05}, {"member": "cell 2, site 107 (In3Zn)", "r²SCAN": 1.08, "HSE06": 0.92, "DD-PBE0": 0.58, "HISS": 0.74, "HSE06, relaxed": 0.87}, {"member": "cell 2, site 152 (InGa2)", "r²SCAN": 0.61, "HSE06": 0.41, "DD-PBE0": 0.06, "HISS": 0.1, "HSE06, relaxed": 0.35}, {"member": "cell 2, site 155 (In2GaZn)", "note": "Its trapped form is shallow in r²SCAN.", "r²SCAN": 1.18, "HSE06": 1.01, "DD-PBE0": 0.66, "HISS": 0.77, "HSE06, relaxed": 0.95}, {"member": "cell 2, site 84 (In2GaZn)", "note": "Its defect led to a lower form of the cell.", "r²SCAN": 0.71, "HSE06": 0.6, "DD-PBE0": 0.25, "HISS": 0.41, "HSE06, relaxed": 0.57}, {"member": "cell 3, site 115 (In3Zn)", "r²SCAN": 0.07, "HSE06": -0.13, "DD-PBE0": -0.49, "HISS": -0.47, "HSE06, relaxed": -0.19}, {"member": "cell 3, site 140 (GaZn2)", "r²SCAN": 0.24, "HSE06": 0.11, "DD-PBE0": -0.24, "HISS": -0.14, "HSE06, relaxed": 0.01}, {"member": "cell 3, site 146 (InGaZn)", "HSE06": 0.3, "DD-PBE0": -0.07, "HISS": -0.08, "HSE06, relaxed": 0.24}, {"member": "cell 3, site 80 (In2Ga)", "r²SCAN": 0.93, "HSE06": 0.8, "DD-PBE0": 0.46, "HISS": 0.64, "HSE06, relaxed": 0.75}, {"member": "cell 4, site 132 (In2Zn2)", "note": "Its defect led to a lower form of the cell.", "r²SCAN": 0.49, "HSE06": 0.28, "DD-PBE0": -0.09, "HISS": -0.11}, {"member": "cell 4, site 151 (Ga2Zn)", "r²SCAN": 0.9, "HSE06": 0.75, "DD-PBE0": 0.4, "HISS": 0.52, "HSE06, relaxed": 0.7}, {"member": "cell 4, site 159 (In4)", "r²SCAN": 0.59, "HSE06": 0.36, "DD-PBE0": 0.01, "HISS": 0.07, "HSE06, relaxed": 0.3}, {"member": "cell 4, site 79 (In2Ga)", "r²SCAN": 0.37, "HSE06": 0.08, "DD-PBE0": -0.3, "HISS": -0.36, "HSE06, relaxed": 0.04}, {"member": "cell 5, site 146 (InGaZn)", "r²SCAN": 0.9, "HSE06": 0.67, "DD-PBE0": 0.3, "HISS": 0.32, "HSE06, relaxed": 0.64}, {"member": "cell 5, site 170 (InGaZn)", "r²SCAN": 0.53, "HSE06": 0.3, "DD-PBE0": -0.07, "HISS": -0.07, "HSE06, relaxed": 0.28}, {"member": "cell 5, site 77 (In2Zn2)", "r²SCAN": 0.82, "HSE06": 0.57, "DD-PBE0": 0.2, "HISS": 0.2, "HSE06, relaxed": 0.55}, {"member": "cell 5, site 92 (In3Ga)", "r²SCAN": 0.74, "HSE06": 0.55, "DD-PBE0": 0.19, "HISS": 0.2, "HSE06, relaxed": 0.51}, {"member": "cell 6, site 108 (InGaZn2)", "r²SCAN": 0.79, "HSE06": 0.65, "DD-PBE0": 0.31, "HISS": 0.46, "HSE06, relaxed": 0.61}, {"member": "cell 6, site 131 (In3)", "r²SCAN": 0.36, "HSE06": 0.24, "DD-PBE0": -0.11, "HISS": 0.01, "HSE06, relaxed": 0.2}, {"member": "cell 6, site 140 (InGaZn)", "r²SCAN": 0.19, "HSE06": 0.03, "DD-PBE0": -0.34, "HISS": -0.3, "HSE06, relaxed": -0.02}, {"member": "cell 6, site 99 (In2Ga)", "r²SCAN": 0.66, "HSE06": 0.56, "DD-PBE0": 0.22, "HISS": 0.38, "HSE06, relaxed": 0.52}, {"member": "cell 7, site 111 (In3Zn)", "r²SCAN": 0.81, "HSE06": 0.65, "DD-PBE0": 0.3, "HISS": 0.43}, {"member": "cell 7, site 149 (In3Zn)", "note": "Its trapped form is shallow in r²SCAN.", "r²SCAN": 0.69, "HSE06": 0.56, "DD-PBE0": 0.22, "HISS": 0.34, "HSE06, relaxed": 0.53}, {"member": "cell 7, site 160 (Ga2Zn)", "r²SCAN": 0.6, "HSE06": 0.39, "DD-PBE0": 0.04, "HISS": 0.09, "HSE06, relaxed": 0.37}, {"member": "cell 7, site 90 (InGa2)", "r²SCAN": 0.27, "HSE06": 0.02, "DD-PBE0": -0.35, "HISS": -0.37, "HSE06, relaxed": 0.0}, {"member": "cell 8, site 120 (InGa2)", "r²SCAN": 0.64, "HSE06": 0.46, "DD-PBE0": 0.1, "HISS": 0.15, "HSE06, relaxed": 0.44}, {"member": "cell 8, site 126 (InGa2)", "r²SCAN": 0.8, "HSE06": 0.61, "DD-PBE0": 0.25, "HISS": 0.27, "HSE06, relaxed": 0.59}, {"member": "cell 8, site 147 (InGa2Zn)", "r²SCAN": 0.65, "HSE06": 0.52, "DD-PBE0": 0.17, "HISS": 0.29, "HSE06, relaxed": 0.47}, {"member": "cell 8, site 152 (In3Zn)", "r²SCAN": 0.66, "HSE06": 0.5, "DD-PBE0": 0.15, "HISS": 0.26, "HSE06, relaxed": 0.47}]}, {"quantity": "the level (+2/0) from the conduction edge with both charges at the chosen site, before any settling elsewhere, in eV", "methods_and_checks": ["Plane-wave PAW DFT, in periodic amorphous cells of about 72 metal atoms that a learned potential quenched and r²SCAN relaxed. r²SCAN found the structures, and the hybrids are single points there. DD-PBE0 has 1/ε∞ of exact exchange, and HISS is a double range-separated hybrid. \"HSE06, relaxed\" is no single point, but has each structure converged again in HSE06. At each charge DFT relaxed starting structures about the site, and for a full shell that stayed there a learned potential proposed more. The lowest form at the site was taken, which needn't be the lowest in the cell. Where hops were searched, it then settled, step by step, into any lower minimum that it reaches with its electrons kept, either over less than 0.2 eV or, if that minimum is no hop away, by a way no higher than its lowest hop. Values are for the settled form unless they say otherwise. A vacancy lies at that O site of the perfect film which is left over when all O are matched to those by the least movement, so it can move while trapped electrons stay on some of the same metals. An ionised one often settles at another site, and its main level then includes that move. Annealing, which wasn't done, would let an ionised one find lower sites and the glass close up further about it, and so raise its levels. A formation energy has the Fermi level at the conduction edge, counts O from ½O₂ and H from ½H₂ at rest, and has Kumagai and Oba's correction for a charge's images. A level (q/q′) is the Fermi level at which those charges tie. Levels are counted from the same method's conduction edge in the perfect cell, with its atoms at rest, so a negative one is in the gap and a positive one in the band. A site that has no such form, as one that traps nothing, has no value. From each method's conduction edge, 29 levels lay on average 0.57 eV higher in r²SCAN than in the RPA with G₀W₀'s edge, and 0.40 higher in HSE06 (19 and 14% of G₀W₀'s gap). DD-PBE0's and HISS's differed from the RPA's by 2 and 5% of it (root mean squares), though their gaps are 17% wider. In a larger sample r²SCAN's offset from the RPA was about 60% greater in Ga₂O₃ than in In-rich films, and HSE06's 35% (from seven and eight levels), so both probably understate a fall in levels with Ga. Shallow forms may ionise in a larger cell, and are commonest in films with little Ga. We found no measured thermodynamic level or formation energy of this defect in an amorphous film, so those and their trends with composition are unchecked. In crystalline ZnO, each method makes the vacancy deep, with no stable +1 charge, as is observed. Its filled level's depth there was 32% (1.0 eV) less than its absorption peak's energy in HSE06, which misses our bar of 0.8 eV, and 9 to 11% less in DD-PBE0 and HISS. With no bar set, 53 neutral vacancies' filled levels in amorphous InGaZnO₄ were compared with the mean optical depths of states in two sorts of transistor, which were put down to vacancies only by comparison with DFT. On average HSE06's were 17 and 31% too shallow, DD-PBE0's 36 and 13% too deep, and HISS's within 15%. HSE06's gap of amorphous InGaZnO₄ is 21% under measured ones, and DD-PBE0's and HISS's are 8 to 9% over."], "members": [{"member": "cell 1, site 106 (In4)", "r²SCAN": -0.04, "HSE06": -0.36, "DD-PBE0": -0.74, "HISS": -0.81, "HSE06, relaxed": -0.39}, {"member": "cell 1, site 144 (In3Zn)", "r²SCAN": -0.31, "HSE06": -0.51, "DD-PBE0": -0.88, "HISS": -0.86, "HSE06, relaxed": -0.55}, {"member": "cell 1, site 74 (In2Zn2)", "r²SCAN": 0.23, "HSE06": 0.11, "DD-PBE0": -0.24, "HISS": -0.06, "HSE06, relaxed": 0.08}, {"member": "cell 1, site 85 (In3Ga)", "r²SCAN": -0.32, "HSE06": -0.5, "DD-PBE0": -0.87, "HISS": -0.84}, {"member": "cell 2, site 107 (In3Zn)", "r²SCAN": 0.06, "HSE06": -0.14, "DD-PBE0": -0.5, "HSE06, relaxed": -0.18}, {"member": "cell 2, site 152 (InGa2)", "r²SCAN": 0.44, "HSE06": 0.29, "DD-PBE0": -0.07, "HISS": 0.01, "HSE06, relaxed": 0.24}, {"member": "cell 2, site 155 (In2GaZn)", "note": "Its trapped form is shallow in r²SCAN.", "r²SCAN": 0.6, "HSE06": 0.44, "DD-PBE0": 0.09, "HISS": 0.21, "HSE06, relaxed": 0.39}, {"member": "cell 2, site 84 (In2GaZn)", "note": "Its defect led to a lower form of the cell.", "r²SCAN": 0.5, "HSE06": 0.36, "DD-PBE0": 0.0, "HISS": 0.12, "HSE06, relaxed": 0.32}, {"member": "cell 3, site 115 (In3Zn)", "r²SCAN": 0.29, "HSE06": 0.14, "DD-PBE0": -0.21, "HISS": -0.14, "HSE06, relaxed": 0.09}, {"member": "cell 3, site 140 (GaZn2)", "r²SCAN": 0.1, "HSE06": 0.03, "DD-PBE0": -0.34, "HISS": -0.26, "HSE06, relaxed": -0.03}, {"member": "cell 3, site 146 (InGaZn)", "r²SCAN": 0.45, "HSE06": 0.25, "DD-PBE0": -0.12, "HISS": -0.2, "HSE06, relaxed": 0.19}, {"member": "cell 3, site 80 (In2Ga)", "r²SCAN": 0.2, "HSE06": -0.04, "DD-PBE0": -0.41, "HISS": -0.43, "HSE06, relaxed": -0.06}, {"member": "cell 4, site 132 (In2Zn2)", "note": "Its defect led to a lower form of the cell.", "r²SCAN": 0.07, "HSE06": -0.11, "DD-PBE0": -0.47, "HISS": -0.43}, {"member": "cell 4, site 151 (Ga2Zn)", "r²SCAN": 0.26, "HSE06": 0.16, "DD-PBE0": -0.2, "HISS": -0.07, "HSE06, relaxed": 0.12}, {"member": "cell 4, site 159 (In4)", "r²SCAN": 0.33, "HSE06": 0.07, "DD-PBE0": -0.3, "HISS": -0.32, "HSE06, relaxed": 0.01}, {"member": "cell 4, site 79 (In2Ga)", "r²SCAN": 0.3, "HSE06": 0.14, "DD-PBE0": -0.22, "HISS": -0.15, "HSE06, relaxed": 0.1}, {"member": "cell 5, site 146 (InGaZn)", "r²SCAN": 0.06, "HSE06": -0.15, "DD-PBE0": -0.52, "HSE06, relaxed": -0.17}, {"member": "cell 5, site 170 (InGaZn)", "r²SCAN": -0.12, "HSE06": -0.4, "DD-PBE0": -0.78, "HISS": -0.81, "HSE06, relaxed": -0.42}, {"member": "cell 5, site 77 (In2Zn2)", "r²SCAN": -0.05, "HSE06": -0.29, "DD-PBE0": -0.67, "HISS": -0.65, "HSE06, relaxed": -0.31}, {"member": "cell 5, site 92 (In3Ga)", "r²SCAN": 0.19, "HSE06": -0.08, "DD-PBE0": -0.46, "HISS": -0.51, "HSE06, relaxed": -0.11}, {"member": "cell 6, site 108 (InGaZn2)", "r²SCAN": 0.76, "HSE06": 0.52, "DD-PBE0": 0.16, "HISS": 0.17, "HSE06, relaxed": 0.47}, {"member": "cell 6, site 131 (In3)", "r²SCAN": -0.09, "HSE06": -0.26, "DD-PBE0": -0.61, "HISS": -0.53, "HSE06, relaxed": -0.29}, {"member": "cell 6, site 140 (InGaZn)", "r²SCAN": -0.07, "HSE06": -0.33, "DD-PBE0": -0.71, "HISS": -0.82, "HSE06, relaxed": -0.37}, {"member": "cell 6, site 99 (In2Ga)", "r²SCAN": -0.26, "HSE06": -0.5, "DD-PBE0": -0.87, "HISS": -0.89, "HSE06, relaxed": -0.54}, {"member": "cell 7, site 111 (In3Zn)", "r²SCAN": 0.08, "HSE06": -0.08, "DD-PBE0": -0.43, "HISS": -0.35, "HSE06, relaxed": -0.12}, {"member": "cell 7, site 149 (In3Zn)", "note": "Its trapped form is shallow in r²SCAN.", "r²SCAN": 0.69, "HSE06": 0.56, "DD-PBE0": 0.22, "HISS": 0.34, "HSE06, relaxed": 0.53}, {"member": "cell 7, site 160 (Ga2Zn)", "r²SCAN": 0.59, "HSE06": 0.39, "DD-PBE0": 0.03, "HISS": 0.08, "HSE06, relaxed": 0.37}, {"member": "cell 7, site 90 (InGa2)", "r²SCAN": 0.27, "HSE06": 0.02, "DD-PBE0": -0.35, "HISS": -0.37, "HSE06, relaxed": 0.0}, {"member": "cell 8, site 120 (InGa2)", "r²SCAN": -0.06, "HSE06": -0.21, "DD-PBE0": -0.56, "HISS": -0.47, "HSE06, relaxed": -0.23}, {"member": "cell 8, site 126 (InGa2)", "r²SCAN": 0.55, "HSE06": 0.37, "DD-PBE0": 0.0, "HISS": 0.02, "HSE06, relaxed": 0.34}, {"member": "cell 8, site 147 (InGa2Zn)", "r²SCAN": 0.13, "HSE06": -0.1, "DD-PBE0": -0.46, "HISS": -0.47, "HSE06, relaxed": -0.12}, {"member": "cell 8, site 152 (In3Zn)", "r²SCAN": 0.02, "HSE06": -0.17, "DD-PBE0": -0.53, "HISS": -0.46, "HSE06, relaxed": -0.2}]}, {"quantity": "the formation energy at charge +2, in eV", "methods_and_checks": ["Plane-wave PAW DFT, in periodic amorphous cells of about 72 metal atoms that a learned potential quenched and r²SCAN relaxed. r²SCAN found the structures, and the hybrids are single points there. DD-PBE0 has 1/ε∞ of exact exchange, and HISS is a double range-separated hybrid. \"HSE06, relaxed\" is no single point, but has each structure converged again in HSE06. At each charge DFT relaxed starting structures about the site, and for a full shell that stayed there a learned potential proposed more. The lowest form at the site was taken, which needn't be the lowest in the cell. Where hops were searched, it then settled, step by step, into any lower minimum that it reaches with its electrons kept, either over less than 0.2 eV or, if that minimum is no hop away, by a way no higher than its lowest hop. Values are for the settled form unless they say otherwise. A vacancy lies at that O site of the perfect film which is left over when all O are matched to those by the least movement, so it can move while trapped electrons stay on some of the same metals. An ionised one often settles at another site, and its main level then includes that move. Annealing, which wasn't done, would let an ionised one find lower sites and the glass close up further about it, and so raise its levels. A formation energy has the Fermi level at the conduction edge, counts O from ½O₂ and H from ½H₂ at rest, and has Kumagai and Oba's correction for a charge's images. A level (q/q′) is the Fermi level at which those charges tie. Levels are counted from the same method's conduction edge in the perfect cell, with its atoms at rest, so a negative one is in the gap and a positive one in the band. A site that has no such form, as one that traps nothing, has no value. From each method's conduction edge, 29 levels lay on average 0.57 eV higher in r²SCAN than in the RPA with G₀W₀'s edge, and 0.40 higher in HSE06 (19 and 14% of G₀W₀'s gap). DD-PBE0's and HISS's differed from the RPA's by 2 and 5% of it (root mean squares), though their gaps are 17% wider. In a larger sample r²SCAN's offset from the RPA was about 60% greater in Ga₂O₃ than in In-rich films, and HSE06's 35% (from seven and eight levels), so both probably understate a fall in levels with Ga. Shallow forms may ionise in a larger cell, and are commonest in films with little Ga. We found no measured thermodynamic level or formation energy of this defect in an amorphous film, so those and their trends with composition are unchecked. In crystalline ZnO, each method makes the vacancy deep, with no stable +1 charge, as is observed. Its filled level's depth there was 32% (1.0 eV) less than its absorption peak's energy in HSE06, which misses our bar of 0.8 eV, and 9 to 11% less in DD-PBE0 and HISS. With no bar set, 53 neutral vacancies' filled levels in amorphous InGaZnO₄ were compared with the mean optical depths of states in two sorts of transistor, which were put down to vacancies only by comparison with DFT. On average HSE06's were 17 and 31% too shallow, DD-PBE0's 36 and 13% too deep, and HISS's within 15%. HSE06's gap of amorphous InGaZnO₄ is 21% under measured ones, and DD-PBE0's and HISS's are 8 to 9% over."], "members": [{"member": "cell 1, site 106 (In4)", "r²SCAN": 3.88, "HSE06": 4.29, "DD-PBE0": 5.1, "HISS": 5.67, "HSE06, relaxed": 4.35}, {"member": "cell 1, site 144 (In3Zn)", "note": "Its own metals are In2GaZn.", "r²SCAN": 2.78, "HSE06": 2.9, "DD-PBE0": 3.65, "HISS": 3.86, "HSE06, relaxed": 2.97}, {"member": "cell 1, site 74 (In2Zn2)", "r²SCAN": 3.51, "HSE06": 3.62, "DD-PBE0": 4.38, "HISS": 4.57, "HSE06, relaxed": 3.68}, {"member": "cell 1, site 85 (In3Ga)", "note": "Its own metals are In4.", "r²SCAN": 2.28, "HSE06": 2.41, "DD-PBE0": 3.17, "HISS": 3.36, "HSE06, relaxed": 2.49}, {"member": "cell 2, site 107 (In3Zn)", "r²SCAN": 3.76, "HSE06": 3.9, "DD-PBE0": 4.69, "HISS": 5.08, "HSE06, relaxed": 3.99}, {"member": "cell 2, site 152 (InGa2)", "r²SCAN": 3.14, "HSE06": 3.28, "DD-PBE0": 4.04, "HISS": 4.33, "HSE06, relaxed": 3.37}, {"member": "cell 2, site 155 (In2GaZn)", "note": "Its own metals are In2Zn2.", "r²SCAN": 1.82, "HSE06": 2.0, "DD-PBE0": 2.77, "HISS": 3.04, "HSE06, relaxed": 2.1}, {"member": "cell 2, site 84 (In2GaZn)", "note": "Its defect led to a lower form of the cell.", "r²SCAN": 2.14, "HSE06": 2.31, "DD-PBE0": 3.07, "HISS": 3.31, "HSE06, relaxed": 2.38}, {"member": "cell 3, site 115 (In3Zn)", "r²SCAN": 3.19, "HSE06": 3.28, "DD-PBE0": 4.04, "HISS": 4.29, "HSE06, relaxed": 3.4}, {"member": "cell 3, site 140 (GaZn2)", "note": "Its own metals are In3Zn.", "r²SCAN": 3.23, "HSE06": 3.37, "DD-PBE0": 4.14, "HISS": 4.49, "HSE06, relaxed": 3.54}, {"member": "cell 3, site 146 (InGaZn)", "note": "Its own metals are InGa2Zn.", "r²SCAN": 2.6, "HSE06": 2.78, "HISS": 3.85, "HSE06, relaxed": 2.92}, {"member": "cell 3, site 80 (In2Ga)", "note": "Its own metals are InGa2.", "r²SCAN": 1.92, "HSE06": 1.9, "DD-PBE0": 2.62, "HISS": 2.58, "HSE06, relaxed": 2.02}, {"member": "cell 4, site 132 (In2Zn2)", "note": "Its own metals are In2Zn. Its defect led to a lower form of the cell.", "r²SCAN": 2.21, "HSE06": 2.33, "DD-PBE0": 3.1, "HISS": 3.35, "HSE06, relaxed": 2.43}, {"member": "cell 4, site 151 (Ga2Zn)", "HSE06": 3.61, "DD-PBE0": 4.37, "HISS": 4.6, "HSE06, relaxed": 3.68}, {"member": "cell 4, site 159 (In4)", "note": "Its own metals are In3Zn.", "r²SCAN": 2.25, "HSE06": 2.29, "HISS": 3.11, "HSE06, relaxed": 2.4}, {"member": "cell 4, site 79 (In2Ga)", "HSE06": 3.19, "DD-PBE0": 3.95, "HISS": 4.2, "HSE06, relaxed": 3.28}, {"member": "cell 5, site 146 (InGaZn)", "r²SCAN": 3.62, "HSE06": 3.9, "DD-PBE0": 4.69, "HISS": 5.09, "HSE06, relaxed": 3.94}, {"member": "cell 5, site 170 (InGaZn)", "note": "Its own metals are InGaZn2.", "r²SCAN": 2.14, "HSE06": 2.45, "DD-PBE0": 3.24, "HISS": 3.69, "HSE06, relaxed": 2.49}, {"member": "cell 5, site 77 (In2Zn2)", "note": "Its own metals are In3.", "r²SCAN": 2.19, "HSE06": 2.46, "DD-PBE0": 3.25, "HISS": 3.62, "HSE06, relaxed": 2.48}, {"member": "cell 5, site 92 (In3Ga)", "note": "Its own metals are InGa2.", "r²SCAN": 2.74, "HSE06": 2.93, "DD-PBE0": 3.7, "HISS": 4.01, "HSE06, relaxed": 2.96}, {"member": "cell 6, site 108 (InGaZn2)", "r²SCAN": 2.2, "HSE06": 2.53, "DD-PBE0": 3.32, "HISS": 3.8, "HSE06, relaxed": 2.62}, {"member": "cell 6, site 131 (In3)", "note": "Its own metals are In3Ga.", "r²SCAN": 2.46, "HSE06": 2.64, "DD-PBE0": 3.41, "HISS": 3.71, "HSE06, relaxed": 2.73}, {"member": "cell 6, site 140 (InGaZn)", "note": "Its own metals are In2Zn.", "r²SCAN": 2.97, "HSE06": 3.11, "DD-PBE0": 3.86, "HISS": 4.12, "HSE06, relaxed": 3.21}, {"member": "cell 6, site 99 (In2Ga)", "r²SCAN": 4.21, "HSE06": 4.5, "DD-PBE0": 5.27, "HISS": 5.72, "HSE06, relaxed": 4.57}, {"member": "cell 7, site 111 (In3Zn)", "note": "Its own metals are In2Ga2.", "r²SCAN": 1.59, "HSE06": 1.69, "DD-PBE0": 2.43, "HISS": 2.53, "HSE06, relaxed": 1.76}, {"member": "cell 7, site 149 (In3Zn)", "r²SCAN": 1.98, "HSE06": 2.11, "DD-PBE0": 2.88, "HISS": 3.17, "HSE06, relaxed": 2.16}, {"member": "cell 7, site 160 (Ga2Zn)", "r²SCAN": 2.57, "HSE06": 2.83, "DD-PBE0": 3.62, "HISS": 4.0, "HSE06, relaxed": 2.89}, {"member": "cell 7, site 90 (InGa2)", "r²SCAN": 2.97, "HSE06": 3.28, "DD-PBE0": 4.07, "HISS": 4.56, "HSE06, relaxed": 3.32}, {"member": "cell 8, site 120 (InGa2)", "note": "Its own metals are InGa2Zn.", "r²SCAN": 2.35, "HSE06": 2.51, "DD-PBE0": 3.27, "HISS": 3.5, "HSE06, relaxed": 2.55}, {"member": "cell 8, site 126 (InGa2)", "note": "Its own metals are InGa2Zn.", "r²SCAN": 2.34, "HSE06": 2.51, "DD-PBE0": 3.27, "HISS": 3.5, "HSE06, relaxed": 2.55}, {"member": "cell 8, site 147 (InGa2Zn)", "note": "Its own metals are In2Ga.", "r²SCAN": 2.38, "HSE06": 2.54, "DD-PBE0": 3.31, "HISS": 3.67, "HSE06, relaxed": 2.6}, {"member": "cell 8, site 152 (In3Zn)", "r²SCAN": 1.58, "HSE06": 1.72, "DD-PBE0": 2.48, "HISS": 2.75, "HSE06, relaxed": 1.78}]}, {"quantity": "the formation energy at charge 0, in eV", "methods_and_checks": ["Plane-wave PAW DFT, in periodic amorphous cells of about 72 metal atoms that a learned potential quenched and r²SCAN relaxed. r²SCAN found the structures, and the hybrids are single points there. DD-PBE0 has 1/ε∞ of exact exchange, and HISS is a double range-separated hybrid. \"HSE06, relaxed\" is no single point, but has each structure converged again in HSE06. At each charge DFT relaxed starting structures about the site, and for a full shell that stayed there a learned potential proposed more. The lowest form at the site was taken, which needn't be the lowest in the cell. Where hops were searched, it then settled, step by step, into any lower minimum that it reaches with its electrons kept, either over less than 0.2 eV or, if that minimum is no hop away, by a way no higher than its lowest hop. Values are for the settled form unless they say otherwise. A vacancy lies at that O site of the perfect film which is left over when all O are matched to those by the least movement, so it can move while trapped electrons stay on some of the same metals. An ionised one often settles at another site, and its main level then includes that move. Annealing, which wasn't done, would let an ionised one find lower sites and the glass close up further about it, and so raise its levels. A formation energy has the Fermi level at the conduction edge, counts O from ½O₂ and H from ½H₂ at rest, and has Kumagai and Oba's correction for a charge's images. A level (q/q′) is the Fermi level at which those charges tie. Levels are counted from the same method's conduction edge in the perfect cell, with its atoms at rest, so a negative one is in the gap and a positive one in the band. A site that has no such form, as one that traps nothing, has no value. From each method's conduction edge, 29 levels lay on average 0.57 eV higher in r²SCAN than in the RPA with G₀W₀'s edge, and 0.40 higher in HSE06 (19 and 14% of G₀W₀'s gap). DD-PBE0's and HISS's differed from the RPA's by 2 and 5% of it (root mean squares), though their gaps are 17% wider. In a larger sample r²SCAN's offset from the RPA was about 60% greater in Ga₂O₃ than in In-rich films, and HSE06's 35% (from seven and eight levels), so both probably understate a fall in levels with Ga. Shallow forms may ionise in a larger cell, and are commonest in films with little Ga. We found no measured thermodynamic level or formation energy of this defect in an amorphous film, so those and their trends with composition are unchecked. In crystalline ZnO, each method makes the vacancy deep, with no stable +1 charge, as is observed. Its filled level's depth there was 32% (1.0 eV) less than its absorption peak's energy in HSE06, which misses our bar of 0.8 eV, and 9 to 11% less in DD-PBE0 and HISS. With no bar set, 53 neutral vacancies' filled levels in amorphous InGaZnO₄ were compared with the mean optical depths of states in two sorts of transistor, which were put down to vacancies only by comparison with DFT. On average HSE06's were 17 and 31% too shallow, DD-PBE0's 36 and 13% too deep, and HISS's within 15%. HSE06's gap of amorphous InGaZnO₄ is 21% under measured ones, and DD-PBE0's and HISS's are 8 to 9% over."], "members": [{"member": "cell 1, site 106 (In4)", "r²SCAN": 3.81, "HSE06": 3.58, "DD-PBE0": 3.63, "HISS": 4.06, "HSE06, relaxed": 3.57}, {"member": "cell 1, site 144 (In3Zn)", "r²SCAN": 3.85, "HSE06": 3.63, "DD-PBE0": 3.68, "HISS": 4.09, "HSE06, relaxed": 3.62}, {"member": "cell 1, site 74 (In2Zn2)", "r²SCAN": 3.97, "HSE06": 3.84, "DD-PBE0": 3.91, "HISS": 4.46, "HSE06, relaxed": 3.83}, {"member": "cell 1, site 85 (In3Ga)", "r²SCAN": 2.5, "HSE06": 2.37, "DD-PBE0": 2.41, "HISS": 2.75, "HSE06, relaxed": 2.38}, {"member": "cell 2, site 107 (In3Zn)", "r²SCAN": 3.88, "HSE06": 3.63, "DD-PBE0": 3.69, "HISS": 4.12, "HSE06, relaxed": 3.62}, {"member": "cell 2, site 152 (InGa2)", "r²SCAN": 4.01, "HSE06": 3.86, "DD-PBE0": 3.91, "HISS": 4.34, "HSE06, relaxed": 3.85}, {"member": "cell 2, site 155 (In2GaZn)", "note": "Its trapped form is shallow in r²SCAN.", "r²SCAN": 4.18, "HSE06": 4.01, "DD-PBE0": 4.09, "HISS": 4.59, "HSE06, relaxed": 4.0}, {"member": "cell 2, site 84 (In2GaZn)", "note": "Its defect led to a lower form of the cell."}, {"member": "cell 3, site 115 (In3Zn)", "r²SCAN": 3.76, "HSE06": 3.56, "DD-PBE0": 3.61, "HISS": 4.02, "HSE06, relaxed": 3.57}, {"member": "cell 3, site 140 (GaZn2)", "r²SCAN": 3.49, "HSE06": 3.38, "DD-PBE0": 3.43, "HISS": 3.87, "HSE06, relaxed": 3.42}, {"member": "cell 3, site 146 (InGaZn)", "r²SCAN": 3.57, "HSE06": 3.37, "DD-PBE0": 3.41, "HISS": 3.68, "HSE06, relaxed": 3.4}, {"member": "cell 3, site 80 (In2Ga)", "r²SCAN": 3.78, "HSE06": 3.5, "DD-PBE0": 3.54, "HISS": 3.87, "HSE06, relaxed": 3.53}, {"member": "cell 4, site 132 (In2Zn2)", "note": "Its defect led to a lower form of the cell.", "r²SCAN": 3.37, "HSE06": 3.21, "DD-PBE0": 3.27, "HISS": 3.73, "HSE06, relaxed": 3.23}, {"member": "cell 4, site 151 (Ga2Zn)", "r²SCAN": 4.07, "HSE06": 3.92, "DD-PBE0": 3.97, "HISS": 4.45, "HSE06, relaxed": 3.92}, {"member": "cell 4, site 159 (In4)", "r²SCAN": 3.43, "HSE06": 3.0, "DD-PBE0": 3.04, "HISS": 3.25, "HSE06, relaxed": 3.0}, {"member": "cell 4, site 79 (In2Ga)", "r²SCAN": 3.67, "HSE06": 3.46, "DD-PBE0": 3.5, "HISS": 3.9, "HSE06, relaxed": 3.48}, {"member": "cell 5, site 146 (InGaZn)", "r²SCAN": 3.73, "HSE06": 3.6, "DD-PBE0": 3.66, "HISS": 4.13, "HSE06, relaxed": 3.6}, {"member": "cell 5, site 170 (InGaZn)", "r²SCAN": 3.21, "HSE06": 3.05, "DD-PBE0": 3.1, "HSE06, relaxed": 3.05}, {"member": "cell 5, site 77 (In2Zn2)", "r²SCAN": 4.13, "HSE06": 3.9, "DD-PBE0": 3.95, "HISS": 4.33, "HSE06, relaxed": 3.89}, {"member": "cell 5, site 92 (In3Ga)", "r²SCAN": 3.82, "HSE06": 3.6, "DD-PBE0": 3.65, "HISS": 3.96, "HSE06, relaxed": 3.58}, {"member": "cell 6, site 108 (InGaZn2)", "r²SCAN": 3.73, "HSE06": 3.57, "DD-PBE0": 3.63, "HISS": 4.13, "HSE06, relaxed": 3.57}, {"member": "cell 6, site 131 (In3)", "r²SCAN": 2.71, "HSE06": 2.5, "DD-PBE0": 2.55, "HISS": 2.95, "HSE06, relaxed": 2.5}, {"member": "cell 6, site 140 (InGaZn)", "r²SCAN": 3.34, "HSE06": 3.16, "DD-PBE0": 3.19, "HISS": 3.52, "HSE06, relaxed": 3.16}, {"member": "cell 6, site 99 (In2Ga)", "r²SCAN": 3.69, "HSE06": 3.49, "DD-PBE0": 3.53, "HISS": 3.93, "HSE06, relaxed": 3.49}, {"member": "cell 7, site 111 (In3Zn)", "r²SCAN": 3.78, "HSE06": 3.64, "DD-PBE0": 3.71, "HISS": 4.23, "HSE06, relaxed": 3.64}, {"member": "cell 7, site 149 (In3Zn)", "note": "Its trapped form is shallow in r²SCAN.", "r²SCAN": 3.35, "HSE06": 3.23, "DD-PBE0": 3.31, "HISS": 3.85, "HSE06, relaxed": 3.21}, {"member": "cell 7, site 160 (Ga2Zn)", "r²SCAN": 3.74, "HSE06": 3.61, "DD-PBE0": 3.67, "HISS": 4.15, "HSE06, relaxed": 3.62}, {"member": "cell 7, site 90 (InGa2)", "r²SCAN": 3.51, "HSE06": 3.32, "DD-PBE0": 3.37, "HISS": 3.81, "HSE06, relaxed": 3.31}, {"member": "cell 8, site 120 (InGa2)", "r²SCAN": 3.62, "HSE06": 3.43, "DD-PBE0": 3.47, "HISS": 3.79, "HSE06, relaxed": 3.43}, {"member": "cell 8, site 126 (InGa2)", "r²SCAN": 3.95, "HSE06": 3.73, "DD-PBE0": 3.76, "HISS": 4.04, "HSE06, relaxed": 3.73}, {"member": "cell 8, site 147 (InGa2Zn)", "r²SCAN": 4.29, "HSE06": 4.1, "DD-PBE0": 4.15, "HISS": 4.56, "HSE06, relaxed": 4.09}, {"member": "cell 8, site 152 (In3Zn)", "r²SCAN": 2.9, "HSE06": 2.72, "DD-PBE0": 2.78, "HISS": 3.28, "HSE06, relaxed": 2.73}]}, {"quantity": "the barrier of the lowest hop found at charge +2 (the vacancy moves), in eV", "methods_and_checks": ["Plane-wave PAW DFT, in periodic amorphous cells of about 72 metal atoms that a learned potential quenched and r²SCAN relaxed. r²SCAN found the structures, and the hybrids are single points there. DD-PBE0 has 1/ε∞ of exact exchange, and HISS is a double range-separated hybrid. \"HSE06, relaxed\" is no single point, but has each structure converged again in HSE06. At each charge DFT relaxed starting structures about the site, and for a full shell that stayed there a learned potential proposed more. The lowest form at the site was taken, which needn't be the lowest in the cell. Where hops were searched, it then settled, step by step, into any lower minimum that it reaches with its electrons kept, either over less than 0.2 eV or, if that minimum is no hop away, by a way no higher than its lowest hop. Values are for the settled form unless they say otherwise. A vacancy lies at that O site of the perfect film which is left over when all O are matched to those by the least movement, so it can move while trapped electrons stay on some of the same metals. An ionised one often settles at another site, and its main level then includes that move. Annealing, which wasn't done, would let an ionised one find lower sites and the glass close up further about it, and so raise its levels. A hop moves an O or H by over 1.5 Å to another site, or changes what an H is bonded to. It keeps any trapped electrons at every minimum and saddle on its way, and in r²SCAN has a barrier back of at least 0.15 eV. Its barrier is r²SCAN's highest saddle over the start, with no zero-point energy or correction for images. Where it has several, those within 0.1 eV of that one were tested too, and some lower ones, as where its prefactor is large. Its rate adds the waiting time over any of them that lengthens the wait by a quarter or more in some method. An untested one may still be the slowest. A rate is along that one way, and counts no time in any minimum but the start. A hop's end may fall further. A single hop may be undone, so these aren't the activation energies of diffusion. A hop is a site's lowest of its sort in r²SCAN, even where the defect would sooner ionise. A site has no value where none of that sort was converged, and may have none where its search suggests a lower one, so those that have one needn't be typical. Nor has it one in a method in which the hop is shallow, with a filled level at its start or a counted saddle over the conduction edge or within 0.3 eV of it. Against the RPA at the same structures, 36 barriers of defects with H were on average 12% lower in r²SCAN, and 7 to 8% in HSE06 and DD-PBE0, while HISS's scattered by 12%. For 24 of bare vacancies, the root mean square difference was 5% in HSE06 and DD-PBE0, 10% in r²SCAN and 14% in HISS. Converged again in cells eight times as large, in r²SCAN at the lower cutoff, 61 barriers moved by 0.10 eV (root mean square; 12% of their mean), and most where the defect rearranges the film widely. Nine more had saddles whose filled level lay over r²SCAN's conduction edge or within 0.3 eV of it, and at least four of those ionised. Even with their electrons kept at the defect, the nine fell by 25% on average (17% in HSE06 at those structures), and two by over 75%. We found no measured barrier or rate that is known to be this defect's, so these values are unchecked. Models of films' anneals and transistors' drift that were built on like calculations have missed their tests against measurements."], "members": [{"member": "cell 1, site 106 (In4)", "r²SCAN": 0.32, "HSE06": 0.34, "DD-PBE0": 0.35, "HISS": 0.45, "HSE06, relaxed": 0.34}, {"member": "cell 1, site 144 (In3Zn)", "note": "Its own metals are In2GaZn.", "r²SCAN": 0.74, "HSE06": 0.8, "DD-PBE0": 0.83, "HISS": 1.0, "HSE06, relaxed": 0.78}, {"member": "cell 1, site 74 (In2Zn2)", "r²SCAN": 0.56, "HSE06": 0.55, "DD-PBE0": 0.56, "HISS": 0.56, "HSE06, relaxed": 0.57}, {"member": "cell 1, site 85 (In3Ga)", "note": "Its own metals are In4.", "r²SCAN": 1.07, "HSE06": 1.05, "DD-PBE0": 1.04, "HISS": 0.98}, {"member": "cell 2, site 107 (In3Zn)", "r²SCAN": 0.49, "HISS": 0.43, "HSE06, relaxed": 0.49}, {"member": "cell 2, site 152 (InGa2)", "r²SCAN": 0.88, "HSE06": 0.97, "DD-PBE0": 0.99, "HISS": 1.06, "HSE06, relaxed": 0.97}, {"member": "cell 2, site 155 (In2GaZn)", "note": "Its own metals are In2Zn2.", "r²SCAN": 0.76, "HSE06": 0.84, "DD-PBE0": 0.85, "HISS": 0.91, "HSE06, relaxed": 0.82}, {"member": "cell 2, site 84 (In2GaZn)", "note": "Its defect led to a lower form of the cell.", "r²SCAN": 0.55, "HSE06": 0.55, "DD-PBE0": 0.55, "HISS": 0.57, "HSE06, relaxed": 0.55}, {"member": "cell 3, site 115 (In3Zn)", "r²SCAN": 0.24, "HSE06": 0.17, "DD-PBE0": 0.16, "HISS": 0.07, "HSE06, relaxed": 0.18}, {"member": "cell 3, site 140 (GaZn2)", "note": "Its own metals are In3Zn.", "r²SCAN": 0.57, "HSE06": 0.51, "DD-PBE0": 0.51, "HISS": 0.54, "HSE06, relaxed": 0.52}, {"member": "cell 3, site 146 (InGaZn)", "note": "Its own metals are InGa2Zn.", "r²SCAN": 0.56, "HSE06": 0.5, "DD-PBE0": 0.5, "HSE06, relaxed": 0.5}, {"member": "cell 3, site 80 (In2Ga)", "note": "Its own metals are InGa2.", "r²SCAN": 0.52, "HSE06": 0.61, "DD-PBE0": 0.62, "HISS": 0.69, "HSE06, relaxed": 0.58}, {"member": "cell 4, site 132 (In2Zn2)", "note": "Its own metals are In2Zn. Its defect led to a lower form of the cell.", "r²SCAN": 0.5, "HSE06": 0.57, "DD-PBE0": 0.58, "HISS": 0.66, "HSE06, relaxed": 0.56}, {"member": "cell 4, site 151 (Ga2Zn)", "r²SCAN": 0.49, "HSE06": 0.51, "DD-PBE0": 0.51, "HISS": 0.53, "HSE06, relaxed": 0.53}, {"member": "cell 4, site 159 (In4)", "note": "Its own metals are In3Zn.", "r²SCAN": 0.42, "HSE06": 0.5, "DD-PBE0": 0.51, "HISS": 0.61, "HSE06, relaxed": 0.5}, {"member": "cell 4, site 79 (In2Ga)", "r²SCAN": 0.23, "HSE06": 0.32, "DD-PBE0": 0.35, "HISS": 0.5, "HSE06, relaxed": 0.31}, {"member": "cell 5, site 146 (InGaZn)", "r²SCAN": 0.33, "HSE06": 0.39, "DD-PBE0": 0.4, "HISS": 0.49, "HSE06, relaxed": 0.39}, {"member": "cell 5, site 170 (InGaZn)", "note": "Its own metals are InGaZn2.", "r²SCAN": 0.49, "HSE06": 0.36, "DD-PBE0": 0.34, "HISS": 0.21, "HSE06, relaxed": 0.35}, {"member": "cell 5, site 77 (In2Zn2)", "note": "Its own metals are In3.", "r²SCAN": 0.57, "HSE06": 0.67, "DD-PBE0": 0.69, "HISS": 0.84, "HSE06, relaxed": 0.65}, {"member": "cell 5, site 92 (In3Ga)", "note": "Its own metals are InGa2.", "r²SCAN": 0.38, "HSE06": 0.32, "DD-PBE0": 0.32, "HISS": 0.31, "HSE06, relaxed": 0.33}, {"member": "cell 6, site 108 (InGaZn2)", "r²SCAN": 0.45, "HSE06": 0.47, "DD-PBE0": 0.47, "HISS": 0.51, "HSE06, relaxed": 0.46}, {"member": "cell 6, site 131 (In3)", "note": "Its own metals are In3Ga.", "r²SCAN": 0.29, "HSE06": 0.41, "DD-PBE0": 0.43, "HISS": 0.57, "HSE06, relaxed": 0.4}, {"member": "cell 6, site 140 (InGaZn)", "note": "Its own metals are In2Zn.", "r²SCAN": 0.45, "HSE06": 0.62, "DD-PBE0": 0.65, "HISS": 0.83}, {"member": "cell 7, site 111 (In3Zn)", "note": "Its own metals are In2Ga2.", "r²SCAN": 1.12, "HSE06": 1.09, "DD-PBE0": 1.1, "HISS": 1.17, "HSE06, relaxed": 1.08}, {"member": "cell 7, site 149 (In3Zn)", "r²SCAN": 0.47, "HSE06": 0.51, "DD-PBE0": 0.52, "HISS": 0.55, "HSE06, relaxed": 0.49}, {"member": "cell 7, site 160 (Ga2Zn)", "r²SCAN": 0.52, "HSE06": 0.52, "DD-PBE0": 0.53, "HISS": 0.59, "HSE06, relaxed": 0.55}, {"member": "cell 7, site 90 (InGa2)", "r²SCAN": 0.61, "HSE06": 0.63, "DD-PBE0": 0.63, "HISS": 0.65, "HSE06, relaxed": 0.65}, {"member": "cell 8, site 120 (InGa2)", "note": "Its own metals are InGa2Zn. This hop was found by the search from another site of its cell, which reached the same start.", "r²SCAN": 0.76, "HSE06": 0.72, "DD-PBE0": 0.72, "HISS": 0.74, "HSE06, relaxed": 0.73}, {"member": "cell 8, site 126 (InGa2)", "note": "Its own metals are InGa2Zn.", "r²SCAN": 0.76, "HSE06": 0.72, "DD-PBE0": 0.72, "HISS": 0.74, "HSE06, relaxed": 0.73}, {"member": "cell 8, site 147 (InGa2Zn)", "note": "Its own metals are In2Ga.", "r²SCAN": 0.78, "HSE06": 0.73, "DD-PBE0": 0.72, "HISS": 0.65, "HSE06, relaxed": 0.72}, {"member": "cell 8, site 152 (In3Zn)", "r²SCAN": 1.38, "HSE06": 1.3, "DD-PBE0": 1.29, "HISS": 1.23, "HSE06, relaxed": 1.28}]}, {"quantity": "the barrier of the lowest hop found at charge 0 (the vacancy moves), in eV", "methods_and_checks": ["Plane-wave PAW DFT, in periodic amorphous cells of about 72 metal atoms that a learned potential quenched and r²SCAN relaxed. r²SCAN found the structures, and the hybrids are single points there. DD-PBE0 has 1/ε∞ of exact exchange, and HISS is a double range-separated hybrid. \"HSE06, relaxed\" is no single point, but has each structure converged again in HSE06. At each charge DFT relaxed starting structures about the site, and for a full shell that stayed there a learned potential proposed more. The lowest form at the site was taken, which needn't be the lowest in the cell. Where hops were searched, it then settled, step by step, into any lower minimum that it reaches with its electrons kept, either over less than 0.2 eV or, if that minimum is no hop away, by a way no higher than its lowest hop. Values are for the settled form unless they say otherwise. A vacancy lies at that O site of the perfect film which is left over when all O are matched to those by the least movement, so it can move while trapped electrons stay on some of the same metals. An ionised one often settles at another site, and its main level then includes that move. Annealing, which wasn't done, would let an ionised one find lower sites and the glass close up further about it, and so raise its levels. A hop moves an O or H by over 1.5 Å to another site, or changes what an H is bonded to. It keeps any trapped electrons at every minimum and saddle on its way, and in r²SCAN has a barrier back of at least 0.15 eV. Its barrier is r²SCAN's highest saddle over the start, with no zero-point energy or correction for images. Where it has several, those within 0.1 eV of that one were tested too, and some lower ones, as where its prefactor is large. Its rate adds the waiting time over any of them that lengthens the wait by a quarter or more in some method. An untested one may still be the slowest. A rate is along that one way, and counts no time in any minimum but the start. A hop's end may fall further. A single hop may be undone, so these aren't the activation energies of diffusion. A hop is a site's lowest of its sort in r²SCAN, even where the defect would sooner ionise. A site has no value where none of that sort was converged, and may have none where its search suggests a lower one, so those that have one needn't be typical. Nor has it one in a method in which the hop is shallow, with a filled level at its start or a counted saddle over the conduction edge or within 0.3 eV of it. Against the RPA at the same structures, 36 barriers of defects with H were on average 12% lower in r²SCAN, and 7 to 8% in HSE06 and DD-PBE0, while HISS's scattered by 12%. For 24 of bare vacancies, the root mean square difference was 5% in HSE06 and DD-PBE0, 10% in r²SCAN and 14% in HISS. Converged again in cells eight times as large, in r²SCAN at the lower cutoff, 61 barriers moved by 0.10 eV (root mean square; 12% of their mean), and most where the defect rearranges the film widely. Nine more had saddles whose filled level lay over r²SCAN's conduction edge or within 0.3 eV of it, and at least four of those ionised. Even with their electrons kept at the defect, the nine fell by 25% on average (17% in HSE06 at those structures), and two by over 75%. We found no measured barrier or rate that is known to be this defect's, so these values are unchecked. Models of films' anneals and transistors' drift that were built on like calculations have missed their tests against measurements."], "members": [{"member": "cell 1, site 106 (In4)", "note": "In r²SCAN it would probably ionise first.", "HSE06": 1.24, "DD-PBE0": 1.29, "HISS": 1.54, "HSE06, relaxed": 1.22}, {"member": "cell 1, site 144 (In3Zn)", "note": "In r²SCAN it would probably ionise first.", "r²SCAN": 1.67, "HSE06": 1.72, "DD-PBE0": 1.75, "HISS": 1.86, "HSE06, relaxed": 1.72}, {"member": "cell 1, site 74 (In2Zn2)", "note": "In r²SCAN it would probably ionise first.", "DD-PBE0": 1.76, "HSE06, relaxed": 1.65}, {"member": "cell 1, site 85 (In3Ga)", "note": "In r²SCAN it would probably ionise first.", "HSE06": 2.18, "DD-PBE0": 2.24, "HISS": 2.48}, {"member": "cell 3, site 115 (In3Zn)", "note": "In r²SCAN it would probably ionise first.", "HSE06": 0.88, "DD-PBE0": 0.91, "HISS": 1.04, "HSE06, relaxed": 0.87}, {"member": "cell 3, site 140 (GaZn2)", "note": "In r²SCAN it would probably ionise first.", "DD-PBE0": 1.96, "HISS": 2.24}, {"member": "cell 3, site 80 (In2Ga)", "note": "In r²SCAN it would probably ionise first.", "DD-PBE0": 2.07, "HISS": 2.24, "HSE06, relaxed": 1.99}, {"member": "cell 4, site 132 (In2Zn2)", "note": "Its defect led to a lower form of the cell. In r²SCAN it would probably ionise first.", "r²SCAN": 1.79, "HSE06": 1.96, "DD-PBE0": 2.0, "HISS": 2.2, "HSE06, relaxed": 1.89}, {"member": "cell 4, site 79 (In2Ga)", "note": "In r²SCAN it would probably ionise first.", "DD-PBE0": 0.81}, {"member": "cell 5, site 146 (InGaZn)", "note": "In r²SCAN it would probably ionise first.", "DD-PBE0": 2.71}, {"member": "cell 5, site 170 (InGaZn)", "note": "In r²SCAN it would probably ionise first.", "HSE06": 1.99, "DD-PBE0": 2.06, "HISS": 2.3, "HSE06, relaxed": 1.92}, {"member": "cell 5, site 77 (In2Zn2)", "note": "In r²SCAN it would probably ionise first.", "HSE06": 1.21, "DD-PBE0": 1.28, "HISS": 1.6}, {"member": "cell 5, site 92 (In3Ga)", "note": "In r²SCAN it would probably ionise first.", "HSE06": 1.82, "DD-PBE0": 1.88, "HISS": 2.2, "HSE06, relaxed": 1.83}, {"member": "cell 6, site 131 (In3)", "note": "In r²SCAN it would probably ionise first.", "DD-PBE0": 2.27}, {"member": "cell 6, site 140 (InGaZn)", "note": "In r²SCAN it would probably ionise first.", "DD-PBE0": 2.17}, {"member": "cell 6, site 99 (In2Ga)", "note": "In r²SCAN it would probably ionise first.", "r²SCAN": 2.11, "HSE06": 2.41, "DD-PBE0": 2.5, "HISS": 2.98}, {"member": "cell 7, site 111 (In3Zn)", "note": "In r²SCAN it would probably ionise first.", "DD-PBE0": 1.42}, {"member": "cell 7, site 90 (InGa2)", "note": "In r²SCAN it would probably ionise first.", "DD-PBE0": 3.56}, {"member": "cell 8, site 120 (InGa2)", "note": "In r²SCAN it would probably ionise first.", "DD-PBE0": 3.28}, {"member": "cell 8, site 147 (InGa2Zn)", "note": "In r²SCAN it would probably ionise first.", "DD-PBE0": 0.85}, {"member": "cell 8, site 152 (In3Zn)", "note": "In r²SCAN it would probably ionise first.", "DD-PBE0": 2.54}], "agreement": {"margin": 0.05, "all methods": {"on_each_member's_sign": {"agree": 12, "disagree": 0}, "on_each_pair's_order": {"agree": 52, "disagree": 1, "too_close_to_tell": 9}}, "HISS against DD-PBE0": {"on_each_member's_sign": {"agree": 11, "disagree": 0}, "on_each_pair's_order": {"agree": 47, "disagree": 0, "too_close_to_tell": 8}, "mean_difference": 0.249, "mean_absolute_difference_as_percent_of_the_mean_size": 13.7, "mean_absolute_difference_in_changes_between_members_as_percent_of_their_mean_size": 21.7}, "HSE06 against DD-PBE0": {"on_each_member's_sign": {"agree": 9, "disagree": 0}, "on_each_pair's_order": {"agree": 34, "disagree": 0, "too_close_to_tell": 2}, "mean_difference": -0.0556, "mean_absolute_difference_as_percent_of_the_mean_size": 3.1, "mean_absolute_difference_in_changes_between_members_as_percent_of_their_mean_size": 3.9}, "HSE06, relaxed against DD-PBE0": {"on_each_member's_sign": {"agree": 8, "disagree": 0}, "on_each_pair's_order": {"agree": 25, "disagree": 0, "too_close_to_tell": 3}, "mean_difference": -0.0788, "mean_absolute_difference_as_percent_of_the_mean_size": 4.6, "mean_absolute_difference_in_changes_between_members_as_percent_of_their_mean_size": 10.2}, "r²SCAN against DD-PBE0": {"on_each_member's_sign": {"agree": 3, "disagree": 0}, "on_each_pair's_order": {"agree": 3, "disagree": 0}, "mean_difference": -0.227, "mean_absolute_difference_as_percent_of_the_mean_size": 10.9, "mean_absolute_difference_in_changes_between_members_as_percent_of_their_mean_size": 41.3}}}]}